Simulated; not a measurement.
{"step": "SiH2OC(CF3)(CHC(CF3)(O))* → hfac* + SiH2*", "abbreviations": {"hfac": "hexafluoroacetylacetonate, C5HO2F6"}, "face": "Rh(100)", "about": "Part of a network of reactions for the thermal atomic layer deposition of Rh on itself. The slab was cut from the crystal at rev-vdW-DF2's lattice (a = 3.811 Å), and is 7.6 Å thick, with its lowest 60% of atoms held. In rev-vdW-DF2 its surface energy is 14% above that of the lowest face that was tried, (111). In rev-vdW-DF2's tests of this slab with Cl, CO and an adatom, a finer k-mesh than the energies' moved an energy of adsorption by up to 0.01 eV (0.6%), a wider cell (where the site was the same) by 0.007 eV (0.4%), and more held layers by 0.02 eV (1.1%), where the percentages are of those energies' mean size.", "method": "Plane-wave PAW DFT in our DFT code. rev-vdW-DF2 made the structures and vibrations, from starts that learned potentials proposed, and r²SCAN+rVV10, optB88-vdW and RPBE are single points on those structures. optB88-vdW is close kin to rev-vdW-DF2, so their agreement shows little, and RPBE has no dispersion, so it binds large fragments too weakly. A star marks what is adsorbed. Each fragment is alone in its cell on a clean face, where a film that grows is crowded and rough. Energies are electronic, with no zero-point energy unless they say so. The slab is Rh125, with its lowest 75 atoms held, in a cell of 1.82 nm² by 25 Å, with a dipole correction. Its k-mesh is 2×2 shifted for structures and 3×3 shifted for energies, which are extrapolated from a Gaussian smearing of 0.2 eV. Each energy had a search for lower electronic states. rev-vdW-DF2's also tested for a magnet, and the other methods have spin only where it found one. Wavenumbers are with the slab held still, so by the reduced mass the stretch of a bond to one of its atoms is too low, by up to about half where that atom is much the lighter. Reactants and products are each at their lowest found, and apart, from runs that aren't among those timed here. Atoms count as bonded within 1.22 times the sum of their covalent radii plus 0.1 Å, and hollows of different stacking aren't told apart.", "search": "The learned potential PET-MAD began 18 scans and 40 guesses with the bonds half made, and refined the lowest, which it also tried at 24 other places. Another learned potential climbed from 32 copies of the lowest tops. DFT tried 1 of the lowest paths, and a lower one may exist. Moves between sites and conformers are taken to be faster than the step. One calculator jumped between all these structures, which is the likely cause of any warning on its trajectory's energy.", "known_errors": ["Against 15 barriers of small molecules on Ru, Rh, Ir and NiAl, derived from measurements (three are those of functionals that match molecular beams, one of them RPBE), the mean absolute error was 0.41 eV (46% of the mean size) in rev-vdW-DF2, 0.50 (55%) in r²SCAN+rVV10, 0.35 (39%) in optB88-vdW and 0.16 (18%) in RPBE. On average rev-vdW-DF2 put the 7 from the gas 0.56 eV (77%) too low, the 5 splittings on the surface 0.29 eV (31%) too low and the 3 recombinations 0.28 eV (22%) too high. In rev-vdW-DF2, 29 differences between them of over 0.2 eV (0.87 on average) were 58% off, and 86% had the right sign. So rev-vdW-DF2 missed our pass mark (0.2 eV and 25%, with differences under 50% off and 85% right in sign). RPBE met it. Trends between faces are barely tested. No measured case had a halogen, a precursor or a large ligand, or was on Mo or a silicide.", "A random 162 steps were searched again on PET-MAD alone, about three times as hard and from another seed. In rev-vdW-DF2 its top was over 0.1 eV lower (about 14% of a typical barrier) in 24, and that much higher in 11. Only 10 of the lower ones were converged saddles that lead to the products, and those were at most 0.5 eV lower.", "As a test of the program alone, VASP made r²SCAN+rVV10 single points on the same structures for 1099 steps of smaller fragments without spin. Its barriers differed from our DFT code's by a mean 0.004 eV (0.6% of their mean size), and by at most 0.03."], "outcome": "The top is a saddle that was converged on DFT's forces, with a negative curvature along its mode. DFT relaxations from its two sides gave the structures before and after it. Those could stop at 0.05 eV/Å, so either may be a shelf and no true minimum. The saddle's mode hardly changes the reacting O–Si distance, so it's mainly another motion, such as a turn, a slide or an approach to the slab.", "top_above_the_reactants_eV": {"rev-vdW-DF2": 0.02, "r²SCAN+rVV10": 0.02, "optB88-vdW": 0.04, "RPBE": 0.03, "range": "0.02 eV, of values near zero (0.02 eV without RPBE)"}, "rates": {"about": "By transition-state theory, at kT/h over the highest in free energy of the top and the two sides, with no tunnelling, diffusion or count of equivalent paths. Where two fragments meet, a constant is per site, and is to be multiplied by both coverages. The adsorbate's atoms vibrate harmonically on a rigid slab, with imaginary modes and those under 50 cm⁻¹ raised to that, which understates the entropy of what is loosely bound.", "°C": [200, 300, 400], "forward": {"rev-vdW-DF2_zero_point_change_to_the_top_eV": -0.03, "rev-vdW-DF2_prefactor_over_the_top_at_300_°C_per_s": "2.5e+12", "log10_rate_constant_per_s": {"rev-vdW-DF2": [12.5, 12.5, 12.5], "r²SCAN+rVV10": [12.5, 12.5, 12.5], "optB88-vdW": [12.3, 12.3, 12.4], "RPBE": [12.4, 12.4, 12.4], "range": [0.2, 0.2, 0.1], "range_without_RPBE": [0.2, 0.2, 0.1]}}}, "in_rev-vdW-DF2": {"apart": {"SiH2OC(CF3)(CHC(CF3)(O))*": "O to 1 Rh (×2); C to 1 Rh (×2); C to 2 Rh; Si to 2 Rh", "hfac*": "O to 1 Rh (×2); C to 1 Rh (×2); C to 2 Rh"}, "along_the_path": {"before": {"eV_against_the_top_on_the_structures_mesh": -0.02, "parting_O6–Si7_Å": 1.77, "bonded": "O to 1 Rh (×2); C to 1 Rh (×2); C to 2 Rh; Si to 2 Rh"}, "top": {"eV_against_the_top_on_the_structures_mesh": 0.0, "parting_O6–Si7_Å": 1.78, "bonded": "O to 1 Rh (×2); C to 1 Rh (×2); C to 2 Rh; Si to 2 Rh"}, "after": {"eV_against_the_top_on_the_structures_mesh": -1.2, "parting_O6–Si7_Å": 2.75, "bonded": "O to 1 Rh (×2); C to 1 Rh (×2); C to 2 Rh; Si to 4 Rh; H to 2 Rh"}}, "at_the_top": {"bonds_to_the_slab_Å": {"O1–Rh(s)": [2.01], "C2–Rh(s)": [2.14], "C3–Rh(s)": [2.31, 2.43], "C5–Rh(s)": [2.1], "O6–Rh(s)": [2.31], "Si7–Rh(s)": [2.34, 2.61]}, "own_bonds_Å": {"O1–C2": 1.33, "C2–C3": 1.47, "C3–C5": 1.46, "C5–O6": 1.39, "O6–Si7": 1.78, "Si7–H8": 1.52, "Si7–H9": 1.5, "C5–C10": 1.53, "C10–F11": 1.35, "C10–F12": 1.36, "C10–F13": 1.35, "C2–C14": 1.54, "C14–F15": 1.35, "C14–F16": 1.36, "C14–F17": 1.36}, "bader_charge_e": -0.46, "bader_charges_e": {"O1": -0.97, "C2": 0.61, "C3": -0.11, "C5": 0.48, "O6": -1.23, "Si7": 2.2, "C10": 1.74, "F11": -0.61, "F12": -0.64, "F13": -0.64, "C14": 1.74, "F15": -0.61, "F16": -0.64, "F17": -0.64}, "work_function_eV": {"clean": 5.37, "with_it": 5.52}, "d_band_centre_of_the_bonded_atoms_when_clean_eV": -1.69, "largest_move_of_a_slab_atom_Å": 0.16, "wavenumbers_cm-1": "67i 47 56 59 60 72 91 114 135 182 207 215 233 259 283 285 302 327 368 382 404 460 470 505 513 545 579 612 638 641 676 711 736 773 815 865 890 969 998 1055 1068 1086 1097 1160 1188 1197 1241 1374 1922 2113 3084", "structure_Å": "O1 0.00 0.00 1.99; C2 -0.08 -1.33 2.06; C3 -1.36 -2.05 2.04; H4 -1.30 -3.06 2.45; C5 -2.69 -1.46 2.12; O6 -2.79 -0.08 2.21; Si7 -4.20 1.00 2.03; H8 -3.46 2.32 2.27; H9 -5.06 0.75 3.22; C10 -3.64 -2.17 3.10; F11 -3.40 -1.74 4.37; F12 -4.95 -1.90 2.84; F13 -3.49 -3.51 3.09; C14 0.95 -1.90 3.06; F15 0.66 -1.48 4.31; F16 2.21 -1.47 2.78; F17 0.97 -3.25 3.08; Rh(s) 0.10 0.56 0.06; Rh(s) 0.09 -2.16 0.10; Rh(s) -2.67 -2.17 0.15; Rh(s) -2.61 0.56 0.00; Rh(s) -5.31 0.56 0.02"}}, "notes": ["SiH2* has no energy, as it relaxed to SiH* + H*.", "Whatever has over nine atoms other than H is in a wider cell than the rest. Each energy is taken against its own cell's clean slab.", "Past the top further bonds part, to give hfac* + SiH* + H*, so the path doesn't end at the equation's products, and any backward rate follows only from detailed balance."], "run_times": ["a search for a fragment's poses with the learned potential PET-MAD (142 atoms): 1,912 s on 16 vCPUs (AMD EPYC).", "a search for a step's saddles with the learned potential PET-MAD (142 atoms): 2,738 s on 16 vCPUs (AMD EPYC).", "rev-vdW-DF2 search for a saddle and its ends in our DFT code, with the learned potential PET-MAD choosing the steps (142 atoms): 1,468 s on 16 vCPUs (AMD EPYC).", "rev-vdW-DF2 relaxation of a slab in our DFT code (125 atoms): 209 s on 16 vCPUs (Intel Xeon).", "a run of our DFT code that needed more memory, 2 runs (125 to 142 atoms): 877 to 912 s each on 16 vCPUs (Intel Xeon).", "rev-vdW-DF2 single point on a slab in our DFT code, with a search for lower electronic states, 2 runs (125 to 142 atoms): 388 to 1,073 s each on 32 vCPUs (AMD EPYC, Intel Xeon).", "r²SCAN+rVV10 single point on a slab in our DFT code, with a search for lower electronic states, 2 runs (125 to 142 atoms): 561 to 894 s each on 16 vCPUs (AMD EPYC, Intel Xeon).", "optB88-vdW single point on a slab in our DFT code, with a search for lower electronic states, 2 runs (125 to 142 atoms): 151 to 201 s each on 16 vCPUs (AMD EPYC).", "RPBE single point on a slab in our DFT code, with a search for lower electronic states, 2 runs (125 to 142 atoms): 183 to 285 s each on 16 vCPUs (Intel Xeon).", "rev-vdW-DF2 single point on a slab in our DFT code, with a search for lower electronic states (125 atoms): 210 s on 16 vCPUs (Intel Xeon).", "searches for saddles and their ends with a learned potential, and not DFT (142 atoms): 30 s on one shared H100.", "rev-vdW-DF2 force constants of an adsorbate by finite differences in our DFT code, 3 runs (142 atoms): 2,639 to 4,158 s each on 16 vCPUs (Intel Xeon)."]}